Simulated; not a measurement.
{"formula": "Sr2CaSe3", "space_group": "P-3m1", "property": "large polarons", "method": {"name": "r²SCAN+rVV10, by Fröhlich's model and Feynman's solution of it, from the band masses, the Born charges and the vibrations at Γ, with the response to a field in r²SCAN", "program": "dft", "known_error": "In our tests on six simple semiconductors and halides, the electrons' coupling lay within 20% of the value that follows from measurements in five (listed by Devreese, arXiv:cond-mat/0004497) and was half of it in CuCl (whose measured phonon we took from memory), and holes, edges of d or f bands and compounds of Pb, Bi or Po weren't tested."}, "notes": ["Spin–orbit coupling is left out. Where an edge is made of the levels of Se, other than s levels, it can change that carrier's mass severalfold, and the other values change with the mass.", "Masses are in electron masses, at the polar phonons' energy from each band edge, and α is the Fröhlich coupling. The model leaves out short-range forces, which can trap a carrier whatever its α.", "The remaining notes are on the crystal's structure and ground state.", "The gap in r²SCAN+rVV10 is typically 20 to 30% too narrow, by our tests."], "values": {"electron_frohlich_coupling": 1.59, "electron_polaron_binding_meV": 45, "electron_polaron_mass_m_e": 0.54, "hole_frohlich_coupling": 1.95, "hole_polaron_binding_meV": 56, "hole_polaron_mass_m_e": 1.1, "mean_longitudinal_polar_phonon_meV": 28}, "structure": {"cell": {"a": 4.334, "c": 10.627}, "sites": [["Sr", "2d", "1/3", "2/3", 0.328], ["Ca", "1a", 0, 0, 0], ["Se", "1b", 0, 0, 0.5], ["Se", "2d", "1/3", "2/3", 0.8446]], "relaxed_in": "r²SCAN+rVV10", "starting_structure": "a calculated one from the Open Quantum Materials Database"}, "ground_state": {"method": "r²SCAN+rVV10", "program": "dft", "energy_above_hull_meV_per_atom": 9, "magnetic_order": "none"}, "notes_on_the_results": {"notes": ["ε∞ is 4.86 and ε₀ is 10.4, and 1/ε∞ − 1/ε₀, as a mean over directions, is 0.110. The longitudinal polar modes that screen most lie at about 28 meV.", "Electrons, at M: the conductivity mass is 0.39, and α uses ⟨√m⟩² = 0.43. Summed over the polar modes, α is 1.59, and with a mean phonon of 28 meV the length √(ħ/2mω) is 17.8 Å. The polaron is bound by 45.4 meV, and its mass is 0.54. With the band's anisotropy, the coupling adds to the polaron's mass, to first order, as α = 1.79 would in a round band. By direction and band, the masses run from about 0.29 to 1.3 or more, so one mass stands for them only roughly.", "Holes, at Γ: the conductivity mass is 0.77, and α uses ⟨√m⟩² = 0.65, over 3 bands. Summed over the polar modes, α is 1.95, and with a mean phonon of 28 meV the length √(ħ/2mω) is 14.5 Å. The polaron is bound by 56.0 meV, and its mass is 1.1. The bands' mixing, which is left out, would make the polaron heavier. By direction and band, the masses run from about 0.22 to 1.3 or more, so one mass stands for them only roughly.", "Each band within 0.12 eV of an edge is calculated out to 0.4 Å⁻¹ from it, and interpolated smoothly between the calculated directions. The conductivity mass is from the carriers' mean squared speed in those bands, by Boltzmann's weights. Their kT is set to two fifths of the phonons' energy, so that a parabolic band's current would be carried at that energy.", "For the coupling and the range of masses, a band is taken as a parabola in each direction, which understates α and the polaron's mass where it flattens further out. Where it doesn't reach the phonons' energy, the parabola is fitted where it comes nearest to that, and is rough. In the coupling, a split-off band counts by its Boltzmann factor at 300 K, or is left out if it's over 0.04 eV away and flat in some direction. A polaron's mass is the conductivity mass times the factor that Feynman's whole solution gives for the ellipsoid that best fits its band."]}, "run_times": {"this_property": ["r²SCAN+rVV10 finite-difference Γ-point phonons with their ground state (6 atoms, 81 k-points): 19 s on 16 vCPUs (AMD EPYC).", "r²SCAN DFPT permittivity and Born charges with their ground state (6 atoms, 81 k-points, further k-points of its own for the field's response): 26 s on 4 vCPUs (AMD EPYC).", "r²SCAN+rVV10 single point with band energies, 2 runs (6 atoms, 81 k-points): 13 s (bands at 98 k-points) and 14 s (bands at 56 k-points) on 4 vCPUs (AMD EPYC).", "Together these used 8.6 vCPU-minutes."]}}